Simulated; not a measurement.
{"series": "dissociative adsorption, as the reaction changes (crystal: GaAs; face: (110); cover of the other sites: none; at two bonded surface atoms (bare Ga and bare N))", "what_changes": "the reaction", "about": "These values are gathered from the members' own records, and the series may have further members that aren't given here. A pair of members is compared in the methods that have both. The methods disagree on it if two put it in opposite orders, each by more than any stated margin, and it's otherwise too close to tell if one is within that margin. Signs are counted likewise. A percentage is null where the mean size is within the margin. Agreement between methods doesn't show that they're right.", "quantities": [{"quantity": "the barrier from the lowest earlier minimum on the surface to the saddle, in eV", "methods_and_checks": ["Plane-wave PAW DFT on slabs in the DFT code, with no zero-point terms. A learned potential proposed the structures, r²SCAN+rVV10 converged them, and any other method is a single point on those. This sort of step missed our check against measurements. Against 3 measured activation energies of hydrides' and HCl's sticking on Si(001) and Ge(001), with zero-point terms added and the lowest of our mechanisms for each, r²SCAN+rVV10 was off by 0.33 eV on average (98% of their mean size), and too low in each. On the same structures the error was 0.26 eV (77%) in HSE06-D3(BJ), 0.21 eV (62%) in rev-vdW-DF2, 0.19 eV (57%) in RPBE. An apparent activation energy of sticking is only a rough measure of the saddle's energy from the gas. RPBE has no dispersion term, so can put a state that dispersion binds, as it does a large adsorbed molecule, far too high. The methods' agreement is therefore also counted without it."], "members": [{"member": "AsH₃(g) → AsH₂* + H*", "note": "In its lowest product a fragment is also bonded to a further atom of the surface, and other members may have missed such a form.", "r²SCAN+rVV10": 0.9, "HSE06-D3(BJ)": 0.96, "rev-vdW-DF2": 0.8, "RPBE": 0.8, "ωB97M-V": 1.09}, {"member": "Ga(CH₃)₃(g) → Ga(CH₃)₂* + CH₃*", "note": "A path with no barrier was found."}, {"member": "PH₃(g) → PH₂* + H*", "note": "In its lowest product a fragment is also bonded to a further atom of the surface, and other members may have missed such a form.", "r²SCAN+rVV10": 0.98, "HSE06-D3(BJ)": 1.02, "rev-vdW-DF2": 0.92, "RPBE": 0.91, "ωB97M-V": 1.17}], "agreement": {"margin": 0.03, "all methods but RPBE": {"on_each_member's_sign": {"agree": 2, "disagree": 0}, "on_each_pair's_order": {"agree": 1, "disagree": 0}}, "all methods": {"on_each_member's_sign": {"agree": 2, "disagree": 0}, "on_each_pair's_order": {"agree": 1, "disagree": 0}}, "HSE06-D3(BJ) against r²SCAN+rVV10": {"on_each_member's_sign": {"agree": 2, "disagree": 0}, "on_each_pair's_order": {"agree": 1, "disagree": 0}, "mean_difference": 0.05, "mean_absolute_difference_as_percent_of_the_mean_size": 5.3, "mean_absolute_difference_in_changes_between_members_as_percent_of_their_mean_size": 25.0}, "rev-vdW-DF2 against r²SCAN+rVV10": {"on_each_member's_sign": {"agree": 2, "disagree": 0}, "on_each_pair's_order": {"agree": 1, "disagree": 0}, "mean_difference": -0.08, "mean_absolute_difference_as_percent_of_the_mean_size": 8.5, "mean_absolute_difference_in_changes_between_members_as_percent_of_their_mean_size": 50.0}, "ωB97M-V against r²SCAN+rVV10": {"on_each_member's_sign": {"agree": 2, "disagree": 0}, "on_each_pair's_order": {"agree": 1, "disagree": 0}, "mean_difference": 0.19, "mean_absolute_difference_as_percent_of_the_mean_size": 20.2, "mean_absolute_difference_in_changes_between_members_as_percent_of_their_mean_size": 0.0}, "RPBE against r²SCAN+rVV10": {"on_each_member's_sign": {"agree": 2, "disagree": 0}, "on_each_pair's_order": {"agree": 1, "disagree": 0}, "mean_difference": -0.085, "mean_absolute_difference_as_percent_of_the_mean_size": 9.0, "mean_absolute_difference_in_changes_between_members_as_percent_of_their_mean_size": 37.5}}}, {"quantity": "the largest rise on the whole way from the reactants to the products, any desorption included, in eV", "methods_and_checks": ["Plane-wave PAW DFT on slabs in the DFT code, with no zero-point terms. A learned potential proposed the structures, r²SCAN+rVV10 converged them, and any other method is a single point on those. This sort of step missed our check against measurements. Against 3 measured activation energies of hydrides' and HCl's sticking on Si(001) and Ge(001), with zero-point terms added and the lowest of our mechanisms for each, r²SCAN+rVV10 was off by 0.33 eV on average (98% of their mean size), and too low in each. On the same structures the error was 0.26 eV (77%) in HSE06-D3(BJ), 0.21 eV (62%) in rev-vdW-DF2, 0.19 eV (57%) in RPBE. An apparent activation energy of sticking is only a rough measure of the saddle's energy from the gas. RPBE has no dispersion term, so can put a state that dispersion binds, as it does a large adsorbed molecule, far too high. The methods' agreement is therefore also counted without it."], "members": [{"member": "AsH₃(g) → AsH₂* + H*", "note": "In its lowest product a fragment is also bonded to a further atom of the surface, and other members may have missed such a form.", "r²SCAN+rVV10": 0.9, "HSE06-D3(BJ)": 0.96, "rev-vdW-DF2": 0.8, "RPBE": 0.8, "ωB97M-V": 1.09}, {"member": "Ga(CH₃)₃(g) → Ga(CH₃)₂* + CH₃*", "note": "A path with no barrier was found. The rise from the adsorbed complex is unknown."}, {"member": "PH₃(g) → PH₂* + H*", "note": "In its lowest product a fragment is also bonded to a further atom of the surface, and other members may have missed such a form.", "r²SCAN+rVV10": 0.98, "HSE06-D3(BJ)": 1.02, "rev-vdW-DF2": 0.92, "RPBE": 0.91, "ωB97M-V": 1.17}], "agreement": {"margin": 0.03, "all methods but RPBE": {"on_each_member's_sign": {"agree": 2, "disagree": 0}, "on_each_pair's_order": {"agree": 1, "disagree": 0}}, "all methods": {"on_each_member's_sign": {"agree": 2, "disagree": 0}, "on_each_pair's_order": {"agree": 1, "disagree": 0}}, "HSE06-D3(BJ) against r²SCAN+rVV10": {"on_each_member's_sign": {"agree": 2, "disagree": 0}, "on_each_pair's_order": {"agree": 1, "disagree": 0}, "mean_difference": 0.05, "mean_absolute_difference_as_percent_of_the_mean_size": 5.3, "mean_absolute_difference_in_changes_between_members_as_percent_of_their_mean_size": 25.0}, "rev-vdW-DF2 against r²SCAN+rVV10": {"on_each_member's_sign": {"agree": 2, "disagree": 0}, "on_each_pair's_order": {"agree": 1, "disagree": 0}, "mean_difference": -0.08, "mean_absolute_difference_as_percent_of_the_mean_size": 8.5, "mean_absolute_difference_in_changes_between_members_as_percent_of_their_mean_size": 50.0}, "ωB97M-V against r²SCAN+rVV10": {"on_each_member's_sign": {"agree": 2, "disagree": 0}, "on_each_pair's_order": {"agree": 1, "disagree": 0}, "mean_difference": 0.19, "mean_absolute_difference_as_percent_of_the_mean_size": 20.2, "mean_absolute_difference_in_changes_between_members_as_percent_of_their_mean_size": 0.0}, "RPBE against r²SCAN+rVV10": {"on_each_member's_sign": {"agree": 2, "disagree": 0}, "on_each_pair's_order": {"agree": 1, "disagree": 0}, "mean_difference": -0.085, "mean_absolute_difference_as_percent_of_the_mean_size": 9.0, "mean_absolute_difference_in_changes_between_members_as_percent_of_their_mean_size": 37.5}}}, {"quantity": "the saddle's energy from the gas, in eV", "methods_and_checks": ["Plane-wave PAW DFT on slabs in the DFT code, with no zero-point terms. A learned potential proposed the structures, r²SCAN+rVV10 converged them, and any other method is a single point on those. This sort of step missed our check against measurements. Against 3 measured activation energies of hydrides' and HCl's sticking on Si(001) and Ge(001), with zero-point terms added and the lowest of our mechanisms for each, r²SCAN+rVV10 was off by 0.33 eV on average (98% of their mean size), and too low in each. On the same structures the error was 0.26 eV (77%) in HSE06-D3(BJ), 0.21 eV (62%) in rev-vdW-DF2, 0.19 eV (57%) in RPBE. An apparent activation energy of sticking is only a rough measure of the saddle's energy from the gas. RPBE has no dispersion term, so can put a state that dispersion binds, as it does a large adsorbed molecule, far too high. The methods' agreement is therefore also counted without it."], "members": [{"member": "AsH₃(g) → AsH₂* + H*", "note": "In its lowest product a fragment is also bonded to a further atom of the surface, and other members may have missed such a form.", "r²SCAN+rVV10": 0.22, "HSE06-D3(BJ)": 0.12, "rev-vdW-DF2": 0.27, "RPBE": 0.71, "ωB97M-V": 0.41}, {"member": "Ga(CH₃)₃(g) → Ga(CH₃)₂* + CH₃*", "note": "A path with no barrier was found."}, {"member": "PH₃(g) → PH₂* + H*", "note": "In its lowest product a fragment is also bonded to a further atom of the surface, and other members may have missed such a form.", "r²SCAN+rVV10": 0.14, "HSE06-D3(BJ)": 0.07, "rev-vdW-DF2": 0.26, "RPBE": 0.7, "ωB97M-V": 0.38}], "agreement": {"margin": 0.03, "all methods but RPBE": {"on_each_member's_sign": {"agree": 2, "disagree": 0}, "on_each_pair's_order": {"agree": 0, "disagree": 0, "too_close_to_tell": 1}}, "all methods": {"on_each_member's_sign": {"agree": 2, "disagree": 0}, "on_each_pair's_order": {"agree": 0, "disagree": 0, "too_close_to_tell": 1}}, "HSE06-D3(BJ) against r²SCAN+rVV10": {"on_each_member's_sign": {"agree": 2, "disagree": 0}, "on_each_pair's_order": {"agree": 1, "disagree": 0}, "mean_difference": -0.085, "mean_absolute_difference_as_percent_of_the_mean_size": 47.2, "mean_absolute_difference_in_changes_between_members_as_percent_of_their_mean_size": 37.5}, "rev-vdW-DF2 against r²SCAN+rVV10": {"on_each_member's_sign": {"agree": 2, "disagree": 0}, "on_each_pair's_order": {"agree": 0, "disagree": 0, "too_close_to_tell": 1}, "mean_difference": 0.085, "mean_absolute_difference_as_percent_of_the_mean_size": 47.2, "mean_absolute_difference_in_changes_between_members_as_percent_of_their_mean_size": 87.5}, "ωB97M-V against r²SCAN+rVV10": {"on_each_member's_sign": {"agree": 2, "disagree": 0}, "on_each_pair's_order": {"agree": 0, "disagree": 0, "too_close_to_tell": 1}, "mean_difference": 0.215, "mean_absolute_difference_as_percent_of_the_mean_size": 119.4, "mean_absolute_difference_in_changes_between_members_as_percent_of_their_mean_size": 62.5}, "RPBE against r²SCAN+rVV10": {"on_each_member's_sign": {"agree": 2, "disagree": 0}, "on_each_pair's_order": {"agree": 0, "disagree": 0, "too_close_to_tell": 1}, "mean_difference": 0.525, "mean_absolute_difference_as_percent_of_the_mean_size": 291.7, "mean_absolute_difference_in_changes_between_members_as_percent_of_their_mean_size": 87.5}}}, {"quantity": "the adsorption energy, in eV", "methods_and_checks": ["Plane-wave PAW DFT on slabs in the DFT code, with no zero-point terms. A learned potential proposed the structures, r²SCAN+rVV10 converged them, and any other method is a single point on those. This sort of step missed our check against measurements. Against 3 measured activation energies of hydrides' and HCl's sticking on Si(001) and Ge(001), with zero-point terms added and the lowest of our mechanisms for each, r²SCAN+rVV10 was off by 0.33 eV on average (98% of their mean size), and too low in each. On the same structures the error was 0.26 eV (77%) in HSE06-D3(BJ), 0.21 eV (62%) in rev-vdW-DF2, 0.19 eV (57%) in RPBE. An apparent activation energy of sticking is only a rough measure of the saddle's energy from the gas. RPBE has no dispersion term, so can put a state that dispersion binds, as it does a large adsorbed molecule, far too high. The methods' agreement is therefore also counted without it."], "members": [{"member": "AsH₃(g) → AsH₂* + H*", "note": "In its lowest product a fragment is also bonded to a further atom of the surface, and other members may have missed such a form.", "r²SCAN+rVV10": -0.68, "HSE06-D3(BJ)": -0.84, "rev-vdW-DF2": -0.52, "RPBE": -0.08, "ωB97M-V": -0.68}, {"member": "Ga(CH₃)₃(g) → Ga(CH₃)₂* + CH₃*", "note": "Its own record lists a doubt.", "r²SCAN+rVV10": -0.97, "HSE06-D3(BJ)": -1.12, "rev-vdW-DF2": -0.75, "RPBE": 0.18, "ωB97M-V": -0.96}, {"member": "PH₃(g) → PH₂* + H*", "note": "In its lowest product a fragment is also bonded to a further atom of the surface, and other members may have missed such a form.", "r²SCAN+rVV10": -0.84, "HSE06-D3(BJ)": -0.95, "rev-vdW-DF2": -0.67, "RPBE": -0.22, "ωB97M-V": -0.79}], "agreement": {"margin": 0.03, "all methods but RPBE": {"on_each_member's_sign": {"agree": 3, "disagree": 0}, "on_each_pair's_order": {"agree": 3, "disagree": 0}}, "all methods": {"on_each_member's_sign": {"agree": 2, "disagree": 1}, "on_each_pair's_order": {"agree": 1, "disagree": 2}}, "HSE06-D3(BJ) against r²SCAN+rVV10": {"on_each_member's_sign": {"agree": 3, "disagree": 0}, "on_each_pair's_order": {"agree": 3, "disagree": 0}, "mean_difference": -0.14, "mean_absolute_difference_as_percent_of_the_mean_size": 16.9, "mean_absolute_difference_in_changes_between_members_as_percent_of_their_mean_size": 17.2}, "rev-vdW-DF2 against r²SCAN+rVV10": {"on_each_member's_sign": {"agree": 3, "disagree": 0}, "on_each_pair's_order": {"agree": 3, "disagree": 0}, "mean_difference": 0.183, "mean_absolute_difference_as_percent_of_the_mean_size": 22.1, "mean_absolute_difference_in_changes_between_members_as_percent_of_their_mean_size": 20.7}, "ωB97M-V against r²SCAN+rVV10": {"on_each_member's_sign": {"agree": 3, "disagree": 0}, "on_each_pair's_order": {"agree": 3, "disagree": 0}, "mean_difference": 0.02, "mean_absolute_difference_as_percent_of_the_mean_size": 2.4, "mean_absolute_difference_in_changes_between_members_as_percent_of_their_mean_size": 17.2}, "RPBE against r²SCAN+rVV10": {"on_each_member's_sign": {"agree": 2, "disagree": 1}, "on_each_pair's_order": {"agree": 1, "disagree": 2}, "mean_difference": 0.79, "mean_absolute_difference_as_percent_of_the_mean_size": 95.2, "mean_absolute_difference_in_changes_between_members_as_percent_of_their_mean_size": 189.7}}}, {"quantity": "the reaction energy, in eV", "methods_and_checks": ["Plane-wave PAW DFT on slabs in the DFT code, with no zero-point terms. A learned potential proposed the structures, r²SCAN+rVV10 converged them, and any other method is a single point on those. This sort of step missed our check against measurements. Against 3 measured activation energies of hydrides' and HCl's sticking on Si(001) and Ge(001), with zero-point terms added and the lowest of our mechanisms for each, r²SCAN+rVV10 was off by 0.33 eV on average (98% of their mean size), and too low in each. On the same structures the error was 0.26 eV (77%) in HSE06-D3(BJ), 0.21 eV (62%) in rev-vdW-DF2, 0.19 eV (57%) in RPBE. An apparent activation energy of sticking is only a rough measure of the saddle's energy from the gas. RPBE has no dispersion term, so can put a state that dispersion binds, as it does a large adsorbed molecule, far too high. The methods' agreement is therefore also counted without it."], "members": [{"member": "AsH₃(g) → AsH₂* + H*", "note": "In its lowest product a fragment is also bonded to a further atom of the surface, and other members may have missed such a form.", "r²SCAN+rVV10": -2.05, "HSE06-D3(BJ)": -2.28, "rev-vdW-DF2": -1.82, "RPBE": -1.34, "ωB97M-V": -2.06}, {"member": "Ga(CH₃)₃(g) → Ga(CH₃)₂* + CH₃*", "note": "Its own record lists a doubt.", "r²SCAN+rVV10": -1.85, "HSE06-D3(BJ)": -2.0, "rev-vdW-DF2": -1.55, "RPBE": -0.47, "ωB97M-V": -1.96}, {"member": "PH₃(g) → PH₂* + H*", "note": "In its lowest product a fragment is also bonded to a further atom of the surface, and other members may have missed such a form.", "r²SCAN+rVV10": -2.0, "HSE06-D3(BJ)": -2.19, "rev-vdW-DF2": -1.78, "RPBE": -1.32, "ωB97M-V": -1.97}], "agreement": {"margin": 0.03, "all methods but RPBE": {"on_each_member's_sign": {"agree": 3, "disagree": 0}, "on_each_pair's_order": {"agree": 2, "disagree": 0, "too_close_to_tell": 1}}, "all methods": {"on_each_member's_sign": {"agree": 3, "disagree": 0}, "on_each_pair's_order": {"agree": 1, "disagree": 0, "too_close_to_tell": 2}}, "HSE06-D3(BJ) against r²SCAN+rVV10": {"on_each_member's_sign": {"agree": 3, "disagree": 0}, "on_each_pair's_order": {"agree": 3, "disagree": 0}, "mean_difference": -0.19, "mean_absolute_difference_as_percent_of_the_mean_size": 9.7, "mean_absolute_difference_in_changes_between_members_as_percent_of_their_mean_size": 40.0}, "rev-vdW-DF2 against r²SCAN+rVV10": {"on_each_member's_sign": {"agree": 3, "disagree": 0}, "on_each_pair's_order": {"agree": 3, "disagree": 0}, "mean_difference": 0.25, "mean_absolute_difference_as_percent_of_the_mean_size": 12.7, "mean_absolute_difference_in_changes_between_members_as_percent_of_their_mean_size": 40.0}, "ωB97M-V against r²SCAN+rVV10": {"on_each_member's_sign": {"agree": 3, "disagree": 0}, "on_each_pair's_order": {"agree": 2, "disagree": 0, "too_close_to_tell": 1}, "mean_difference": -0.03, "mean_absolute_difference_as_percent_of_the_mean_size": 2.5, "mean_absolute_difference_in_changes_between_members_as_percent_of_their_mean_size": 70.0}, "RPBE against r²SCAN+rVV10": {"on_each_member's_sign": {"agree": 3, "disagree": 0}, "on_each_pair's_order": {"agree": 2, "disagree": 0, "too_close_to_tell": 1}, "mean_difference": 0.923, "mean_absolute_difference_as_percent_of_the_mean_size": 46.9, "mean_absolute_difference_in_changes_between_members_as_percent_of_their_mean_size": 350.0}}}]}